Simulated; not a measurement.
{"series": "XPS lines: A vacancy of O at the interface, for amorphous ZrO₂ between electrodes, by the electrode", "what_changes": "the electrode. The atom with the hole differs too, as each member says", "about": "These values are gathered from the members' own records, and the series may have further members that aren't given here. A pair of members is compared in the methods that have both. The methods disagree on it if two put it in opposite orders, each by more than any stated margin, and it's otherwise too close to tell if one is within that margin. Signs are counted likewise. A percentage is null where the mean size is within the margin. Agreement between methods doesn't show that they're right.", "quantities": [{"quantity": "the change that the defect makes in an atom's O 1s binding energy, in eV", "methods_and_checks": ["XPS binding energies by ΔSCF in VASP 6.6.1, with plane waves to 420 eV and PAW potentials, in the meta-GGA r²SCAN, the meta-GGA LAK and the GGA PBEsol, each self-consistent. A binding energy is the total energy with one core electron taken from one atom, less the ground state's, with the atoms held. The valence electrons relax about the hole. The hole is spherical and has no spin, and the other core electrons are frozen, so there are no multiplets, spin–orbit splittings, satellites or widths. The structures were relaxed beforehand in our DFT code's r²SCAN. The runs have the one k-point (¼, ¼, 0), 0.2 eV of Gaussian smearing and no spin. The electron goes to the Fermi level, so the cell stays neutral. The hole's periodic images are removed by this study's own model of a Gaussian charge between grounded plates, with the oxide's calculated optical permittivity. The metal's electrons screen the hole, partly on its own atom, whose gain is counted in the bands within about 1 eV of the Fermi level. Holes are made only in the metal and within about 5.5 Å of it, since in so small a cell a further one and its images can pull the oxide's conduction band down to the Fermi level. The defect has the lowest form that a search found near its site, from starts that were built by rule or proposed by learned potentials. It's named as it was built, and its bonds show what it became. Only a few of the added and near atoms have a hole. Most near ones were picked for a bond to an added atom or for the largest change of their potential in our DFT code, so they aren't typical. The Fermi level sets its charge. Its own images are removed by that model too, with the static permittivity and a charge that is fitted to the far atoms' levels. Each binding energy is calculated as a difference from the same line in a gas, and put on an absolute scale by the measured O 1s at 539.9 eV in H₂O (as given in Huang, J. Chem. Theory Comput., 20, 7990, 2024). A shift uses no measured value. Against measurements, this study's HSE06 values (r²SCAN's at metals) were off on average by 0.32 eV (28.4%) in 55 shifts of atoms at interfaces or defects (with the right sign in 50 of the 51 of 0.3 eV or more), 0.33 eV (12.1%) in 16 shifts between layers (with the right sign in 16 of the 16 of 0.3 eV or more) and 0.42 eV (42% of a typical shift of 1 eV) in 38 lines counted from another element's or from a metal's Fermi level. Our marks are 25% with nine right signs in ten for each of the first two groups, and 0.5 eV for the third. By those, the first misses. Without GeO₂'s values, whose miss led us to change Ge's PAW file, the first group was 0.29 eV (26.6%) off, and the first misses. 49 more measured values have no calculated one. A measured peak's assignment to a bonding is itself often inferred, and some were measured on another shell, as Ga's and Ge's 3d. Of the shifts in the first two groups, O's 12 were 0.50 eV (32.1%) off. As a test of the frozen core, HSE06's shifts between gas molecules were set against all-electron ΔSCF in PySCF: O 1s was, on average over 15 shifts, 0.02 eV (1%) off. Each value is one atom's, in one small model, and atoms of one bonding differ by a few tenths of an eV in a glass. The core is frozen but for the hole."], "members": [{"member": "TiN(001) with 5.2 more O per nm²: a vacancy of O (built at O202), 1.9 Å into the amorphous ZrO₂ from the electrode's outer plane at interface 1: O176, 2.4 Å from the defect's centre, with bonds to three Zr", "r²SCAN": 0.16, "LAK": 0.14, "PBEsol": 0.13}, {"member": "TiN(001) with 5.2 more O per nm²: a vacancy of O (built at O298), 2.0 Å into the amorphous ZrO₂ from the electrode's outer plane at interface 2: O276, 0.4 Å from the defect's centre, with bonds to two Zr and one Ti", "note": "With the defect, the defect has rebonded, and left the site at which it was built; O276 lies 2.1 Å from its own site in the clean stack; O276 has moved onto the site of O298; 13 bonds beyond the defect's own atoms have formed or broken, so the changes include a rearrangement of the stack.", "r²SCAN": 0.79, "LAK": 0.85, "PBEsol": 0.69}], "agreement": {"margin": 0.1, "all methods": {"on_each_member's_sign": {"agree": 2, "disagree": 0}, "on_each_pair's_order": {"agree": 1, "disagree": 0}}, "LAK against r²SCAN": {"on_each_member's_sign": {"agree": 2, "disagree": 0}, "on_each_pair's_order": {"agree": 1, "disagree": 0}, "mean_difference": 0.02, "mean_absolute_difference_as_percent_of_the_mean_size": 8.4, "mean_absolute_difference_in_changes_between_members_as_percent_of_their_mean_size": 12.7}, "PBEsol against r²SCAN": {"on_each_member's_sign": {"agree": 2, "disagree": 0}, "on_each_pair's_order": {"agree": 1, "disagree": 0}, "mean_difference": -0.065, "mean_absolute_difference_as_percent_of_the_mean_size": 13.7, "mean_absolute_difference_in_changes_between_members_as_percent_of_their_mean_size": 11.1}}}, {"quantity": "the change that the defect makes in an atom's Ti 2p binding energy, in eV", "methods_and_checks": ["XPS binding energies by ΔSCF in VASP 6.6.1, with plane waves to 420 eV and PAW potentials, in the meta-GGA r²SCAN, the meta-GGA LAK and the GGA PBEsol, each self-consistent. A binding energy is the total energy with one core electron taken from one atom, less the ground state's, with the atoms held. The valence electrons relax about the hole. The hole is spherical and has no spin, and the other core electrons are frozen, so there are no multiplets, spin–orbit splittings, satellites or widths. The structures were relaxed beforehand in our DFT code's r²SCAN. The runs have the one k-point (¼, ¼, 0), 0.2 eV of Gaussian smearing and no spin. The electron goes to the Fermi level, so the cell stays neutral. The hole's periodic images are removed by this study's own model of a Gaussian charge between grounded plates, with the oxide's calculated optical permittivity. The metal's electrons screen the hole, partly on its own atom, whose gain is counted in the bands within about 1 eV of the Fermi level. Holes are made only in the metal and within about 5.5 Å of it, since in so small a cell a further one and its images can pull the oxide's conduction band down to the Fermi level. The defect has the lowest form that a search found near its site, from starts that were built by rule or proposed by learned potentials. It's named as it was built, and its bonds show what it became. Only a few of the added and near atoms have a hole. Most near ones were picked for a bond to an added atom or for the largest change of their potential in our DFT code, so they aren't typical. The Fermi level sets its charge. Its own images are removed by that model too, with the static permittivity and a charge that is fitted to the far atoms' levels. Each binding energy is calculated as a difference from the same line in a gas, and put on an absolute scale by the measured Ti 2p₃/₂ at 465.4 eV in TiCl₄ (as given in Kahk, Faraday Discuss., 236, 364, 2022). A shift uses no measured value. Against measurements, this study's HSE06 values (r²SCAN's at metals) were off on average by 0.32 eV (28.4%) in 55 shifts of atoms at interfaces or defects (with the right sign in 50 of the 51 of 0.3 eV or more), 0.33 eV (12.1%) in 16 shifts between layers (with the right sign in 16 of the 16 of 0.3 eV or more) and 0.42 eV (42% of a typical shift of 1 eV) in 38 lines counted from another element's or from a metal's Fermi level. Our marks are 25% with nine right signs in ten for each of the first two groups, and 0.5 eV for the third. By those, the first misses. Without GeO₂'s values, whose miss led us to change Ge's PAW file, the first group was 0.29 eV (26.6%) off, and the first misses. 49 more measured values have no calculated one. A measured peak's assignment to a bonding is itself often inferred, and some were measured on another shell, as Ga's and Ge's 3d. As a test of the frozen core, HSE06's shifts between gas molecules were set against all-electron ΔSCF in PySCF: Ti 2p was, in one shift, 0.29 eV (7%) too large. Each value is one atom's, in one small model, and atoms of one bonding differ by a few tenths of an eV in a glass. The core is frozen but for the hole."], "members": [{"member": "TiN(001) with 5.2 more O per nm²: a vacancy of O (built at O202), 1.9 Å into the amorphous ZrO₂ from the electrode's outer plane at interface 1: Ti125, 2.2 Å from the defect's centre, with bonds to five N", "r²SCAN": -0.68, "LAK": -0.71, "PBEsol": -0.62}, {"member": "TiN(001) with 5.2 more O per nm²: a vacancy of O (built at O298), 2.0 Å into the amorphous ZrO₂ from the electrode's outer plane at interface 2: Ti21, 2.0 Å from the defect's centre, with bonds to five N and one O", "note": "With the defect, the defect has rebonded, and left the site at which it was built; O276 lies 2.1 Å from its own site in the clean stack; O276 has moved onto the site of O298; 13 bonds beyond the defect's own atoms have formed or broken, so the changes include a rearrangement of the stack.", "r²SCAN": -0.14, "LAK": -0.13, "PBEsol": -0.13}], "agreement": {"margin": 0.1, "all methods": {"on_each_member's_sign": {"agree": 2, "disagree": 0}, "on_each_pair's_order": {"agree": 1, "disagree": 0}}, "LAK against r²SCAN": {"on_each_member's_sign": {"agree": 2, "disagree": 0}, "on_each_pair's_order": {"agree": 1, "disagree": 0}, "mean_difference": -0.01, "mean_absolute_difference_as_percent_of_the_mean_size": 4.9, "mean_absolute_difference_in_changes_between_members_as_percent_of_their_mean_size": 7.4}, "PBEsol against r²SCAN": {"on_each_member's_sign": {"agree": 2, "disagree": 0}, "on_each_pair's_order": {"agree": 1, "disagree": 0}, "mean_difference": 0.035, "mean_absolute_difference_as_percent_of_the_mean_size": 8.5, "mean_absolute_difference_in_changes_between_members_as_percent_of_their_mean_size": 9.3}}}, {"quantity": "the change that the defect makes in an atom's Zr 3d binding energy, in eV", "methods_and_checks": ["XPS binding energies by ΔSCF in VASP 6.6.1, with plane waves to 420 eV and PAW potentials, in the meta-GGA r²SCAN, the meta-GGA LAK and the GGA PBEsol, each self-consistent. A binding energy is the total energy with one core electron taken from one atom, less the ground state's, with the atoms held. The valence electrons relax about the hole. The hole is spherical and has no spin, and the other core electrons are frozen, so there are no multiplets, spin–orbit splittings, satellites or widths. The structures were relaxed beforehand in our DFT code's r²SCAN. The runs have the one k-point (¼, ¼, 0), 0.2 eV of Gaussian smearing and no spin. The electron goes to the Fermi level, so the cell stays neutral. The hole's periodic images are removed by this study's own model of a Gaussian charge between grounded plates, with the oxide's calculated optical permittivity. The metal's electrons screen the hole, partly on its own atom, whose gain is counted in the bands within about 1 eV of the Fermi level. Holes are made only in the metal and within about 5.5 Å of it, since in so small a cell a further one and its images can pull the oxide's conduction band down to the Fermi level. The defect has the lowest form that a search found near its site, from starts that were built by rule or proposed by learned potentials. It's named as it was built, and its bonds show what it became. Only a few of the added and near atoms have a hole. Most near ones were picked for a bond to an added atom or for the largest change of their potential in our DFT code, so they aren't typical. The Fermi level sets its charge. Its own images are removed by that model too, with the static permittivity and a charge that is fitted to the far atoms' levels. Each binding energy is calculated as a difference from the same line in a gas. A shift uses no measured value. Against measurements, this study's HSE06 values (r²SCAN's at metals) were off on average by 0.32 eV (28.4%) in 55 shifts of atoms at interfaces or defects (with the right sign in 50 of the 51 of 0.3 eV or more), 0.33 eV (12.1%) in 16 shifts between layers (with the right sign in 16 of the 16 of 0.3 eV or more) and 0.42 eV (42% of a typical shift of 1 eV) in 38 lines counted from another element's or from a metal's Fermi level. Our marks are 25% with nine right signs in ten for each of the first two groups, and 0.5 eV for the third. By those, the first misses. Without GeO₂'s values, whose miss led us to change Ge's PAW file, the first group was 0.29 eV (26.6%) off, and the first misses. 49 more measured values have no calculated one. A measured peak's assignment to a bonding is itself often inferred, and some were measured on another shell, as Ga's and Ge's 3d. As a test of the frozen core, HSE06's shifts between gas molecules were set against all-electron ΔSCF in PySCF: Zr 3d was, in one shift, 0.09 eV (4%) too large. Each value is one atom's, in one small model, and atoms of one bonding differ by a few tenths of an eV in a glass. The core is frozen but for the hole."], "members": [{"member": "TiN(001) with 5.2 more O per nm²: a vacancy of O (built at O202), 1.9 Å into the amorphous ZrO₂ from the electrode's outer plane at interface 1: Zr258, 2.4 Å from the defect's centre, with bonds to five O and one N", "note": "In r²SCAN, LAK and PBEsol the hole on Zr258 with the defect takes much of an electron from the metal, so its line is a well-screened state's, up to about 1 eV under the poorly screened one. In LAK the hole on Zr258 in the clean stack takes much of an electron from the metal, so its line is a well-screened state's, up to about 1 eV under the poorly screened one.", "r²SCAN": -0.46, "LAK": -0.56, "PBEsol": -0.36}, {"member": "TiN(001) with 5.2 more O per nm²: a vacancy of O (built at O298), 2.0 Å into the amorphous ZrO₂ from the electrode's outer plane at interface 2: Zr147, 1.9 Å from the defect's centre, with bonds to six O and one N", "note": "With the defect, the defect has rebonded, and left the site at which it was built; O276 lies 2.1 Å from its own site in the clean stack; O276 has moved onto the site of O298; 13 bonds beyond the defect's own atoms have formed or broken, so the changes include a rearrangement of the stack. In r²SCAN, LAK and PBEsol the hole on Zr147 with the defect takes much of an electron from the metal, so its line is a well-screened state's, up to about 1 eV under the poorly screened one. In r²SCAN and LAK the hole on Zr147 in the clean stack takes much of an electron from the metal, so its line is a well-screened state's, up to about 1 eV under the poorly screened one.", "r²SCAN": 0.07, "LAK": 0.05, "PBEsol": 0.08}], "agreement": {"margin": 0.1, "all methods": {"on_each_member's_sign": {"agree": 1, "disagree": 0, "too_close_to_tell": 1}, "on_each_pair's_order": {"agree": 1, "disagree": 0}}, "LAK against r²SCAN": {"on_each_member's_sign": {"agree": 1, "disagree": 0, "too_close_to_tell": 1}, "on_each_pair's_order": {"agree": 1, "disagree": 0}, "mean_difference": -0.06, "mean_absolute_difference_as_percent_of_the_mean_size": 22.6, "mean_absolute_difference_in_changes_between_members_as_percent_of_their_mean_size": 15.1}, "PBEsol against r²SCAN": {"on_each_member's_sign": {"agree": 1, "disagree": 0, "too_close_to_tell": 1}, "on_each_pair's_order": {"agree": 1, "disagree": 0}, "mean_difference": 0.055, "mean_absolute_difference_as_percent_of_the_mean_size": 20.8, "mean_absolute_difference_in_changes_between_members_as_percent_of_their_mean_size": 17.0}}}]}